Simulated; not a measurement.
{"formula": "Ti3FeRh2", "space_group": "Cmmm", "property": "relaxed structure and formation energy", "method": {"name": "r²SCAN", "program": "dft", "known_error": "On magnetic metals in our tests, it missed measured formation enthalpies by 0.08 eV per atom and volumes by 2% on average. Its competing phases and elements may have used any of our builds. Put on one zero, their energies agreed within 0.13 meV per atom in nine of ten, but about one magnetic run in fifty ended in another state."}, "notes": ["A learned potential took the relaxation's first steps, and DFT finished it. No distortion of lower symmetry was looked for, except any that an order of spins or orbitals brings, so the crystal may be unstable against one.", "The hull is built from a list of measured and predicted phases of these elements, in the same method. Most of those were relaxed by a learned potential and then loosely by DFT, which in a few left the potential's cell as it was.", "In our tests the cohesive energies of 22 transition metals missed by 0.4 eV per atom on average, and a compound carries its elements' errors in proportion.", "The states at the Fermi level are averaged over about 0.1 eV.", "A label such as Ti1 counts that element's sites, in the structure's order.", "The formation energy is relative to ω-Ti (lower in r²SCAN than its usual form), ferromagnetic bcc Fe and fcc Rh.", "r²SCAN puts the magnetic metals Cr, Fe and Co too low in energy beside many of their compounds, so one that has been made can seem unstable, most of all where that element is among its competing phases. In our tests, the formation energies of CoSb, Co₂P, Zr₂Co, HfCo₂, FeGe, FeSi and Cr₃Si lay about 0.1 to 0.2 eV per atom above measured ones, but those of Pt's alloys with Cr or Fe (CrPt₃, FePt, FePt₃ and Fe₃Pt) lay about as far below.", "r²SCAN can give a metal moments that are too large, or that the real one lacks, and can choose the wrong order."], "caution": "Some of these results are doubtful; see the notes after them.", "values": {"formation_energy_eV_per_atom": -0.627, "energy_above_hull_meV_per_atom": 17, "cohesive_energy_eV_per_atom": 5.56, "band_gap_eV": 0.0, "states_at_fermi_level_per_eV_per_atom": 0.73, "unenhanced_sommerfeld_coefficient_mJ_per_K2_per_mol_of_atoms": 1.71, "density_g_per_cm3": 7.84, "volume_Å3_per_atom": 14.31, "magnetic_order": "ferromagnetic", "kind_of_order_is_decided_in_this_method": true, "net_moment_μB_per_formula_unit": 1.16, "dimensions_of_bonding": 3, "is_polar": false, "nearest_neighbours_Å": {"Ti–Fe": 2.57, "Ti–Rh": 2.65}, "neighbours": {"Ti1": "4 Fe at 2.65 Å, 4 Rh at 2.67 Å and 6 Ti (4 at 2.99 and 2 at 3.05 Å)", "Ti2": "2 Fe at 2.57 Å, 6 Rh (4 at 2.65 and 2 at 2.71 Å) and 6 Ti (2 at 2.99, 2 at 3.05 and 2 at 3.20 Å)", "Fe": "8 Ti (4 at 2.57 and 4 at 2.65 Å), 2 Fe at 3.05 Å and 4 Rh at 3.08 Å", "Rh": "8 Ti (4 at 2.65, 2 at 2.67 and 2 at 2.71 Å), 4 Rh (2 at 3.02 and 2 at 3.05 Å) and 2 Fe at 3.08 Å"}, "lowest_mixture_of_other_formulas": [{"formula": "Ti2FeRh", "space_group": "P4/mmm", "share_of_atoms": 0.667, "formation_energy_eV_per_atom": -0.559, "structure_is_from": "Alexandria"}, {"formula": "TiRh", "space_group": "Cmcm", "share_of_atoms": 0.333, "formation_energy_eV_per_atom": -0.814, "structure_is_by_analogy": true}], "energy_above_that_mixture_meV_per_atom": 17}, "structure": {"cell": {"a": 4.333, "b": 12.981, "c": 3.054}, "sites": [["Ti", "2a", 0, 0, 0], ["Ti", "4i", 0, 0.3408, 0], ["Fe", "2c", 0.5, 0, 0.5], ["Rh", "4j", 0, 0.1687, 0.5]], "relaxed_in": "r²SCAN", "before_relaxation": {"source": "a calculated one, made by putting other elements into a structure from the Materials Project or the Crystallography Open Database and relaxing it with the learned potential PET-OMat", "space_group": "Cmmm", "cell": {"a": 4.379, "b": 13.053, "c": 3.017}, "sites": [["Ti", "2a", 0, 0, 0], ["Ti", "4i", 0, 0.3437, 0], ["Fe", "2c", 0.5, 0, 0.5], ["Rh", "4j", 0, 0.171, 0.5]]}}, "notes_on_the_results": {"notes": ["Another structure of this formula, one from Alexandria in space group P4/mmm, lies 3 meV per atom below the crystal, which counts as a tie, and has nearly the same volume."]}, "run_times": {"relaxation_and_ground_state": ["r²SCAN single point, 5 runs (6 atoms, spin-polarised): from 18 s (120 k-points) to 46 s (384 k-points, light settings) on 4 vCPUs, summing to 2.8 min.", "r²SCAN relaxation (6 atoms, 432 k-points, spin-polarised, 5 steps): 30 s on 4 vCPUs (Intel Xeon 6975P-C).", "r²SCAN relaxation, 2 runs (6 atoms, spin-polarised, 5 steps): 12 s (1,080 k-points) and 31 s (1,024 k-points) on 16 vCPUs.", "r²SCAN single point, 14 runs: from 8 s (6 atoms, 384 k-points, light settings) to 3.4 min (24 atoms, 96 k-points, spin-polarised, light settings) on 4 vCPUs, summing to 14 min.", "r²SCAN single point (12 atoms, 192 k-points, spin-polarised, light settings): 9 s on 16 vCPUs (AMD EPYC).", "r²SCAN single point, 2 runs (6 atoms, spin-polarised): 21 s (1,024 k-points) and 32 s (1,080 k-points) on 4 vCPUs.", "r²SCAN relaxation, 3 runs (spin-polarised): from 64 s (12 atoms, 245 k-points, 6 steps) to 93 s (24 atoms, 108 k-points, 5 steps) on 4 vCPUs, summing to 3.8 min.", "r²SCAN single point with band energies (6 atoms, 1,024 k-points, bands at 406 k-points, spin-polarised): 76 s on 4 vCPUs (Intel Xeon Platinum 8259CL).", "Together these used 1.8 vCPU-hours."]}}